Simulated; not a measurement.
{"formula": "SrLaTcN4", "space_group": "P2_1/m", "property": "electric field gradients and quadrupole couplings", "method": {"name": "r²SCAN", "program": "dft", "known_error": "In our tests on 74 crystals, 83 quadrupole couplings of various elements lay typically 10% from the measured ones, and within 25% four times in five, though small ones can be far off."}, "notes": ["The gradients are for atoms at rest. Vzz is the tensor's principal value of largest size. A coupling is the size of eQVzz/h, for the isotope's tabulated quadrupole moment Q (Stone, IAEA, INDC(NDS)-0833, 2021). A site's number counts its element's sites in the structure's order.", "The remaining notes are on the crystal's structure and ground state.", "The gap in r²SCAN is typically 20 to 30% too narrow, by our tests."], "caution": "Some of these results are doubtful; see the notes after them.", "values": {"sites": {"Sr": {"Vzz_1e21_V_per_m2": -5.75, "asymmetry": 0.17, "isotope": "87Sr", "quadrupole_coupling_size_MHz": 42.4, "highest_NQR_line_MHz": 7.05}, "La": {"Vzz_1e21_V_per_m2": -12.8, "asymmetry": 0.99, "isotope": "139La", "quadrupole_coupling_size_MHz": 63.7, "highest_NQR_line_MHz": 12.2}, "Tc": {"Vzz_1e21_V_per_m2": -6.3, "asymmetry": 0.04, "isotope": "99Tc", "quadrupole_coupling_size_MHz": 19.6, "highest_NQR_line_MHz": 3.27}, "N1": {"Vzz_1e21_V_per_m2": -1.01, "asymmetry": 0.72, "Vzz_axis": "towards a neighbouring Tc", "isotope": "14N", "quadrupole_coupling_size_MHz": 0.499, "highest_NQR_line_MHz": 0.464}, "N2": {"Vzz_1e21_V_per_m2": 0.57, "asymmetry": 0.98, "isotope": "14N", "quadrupole_coupling_size_MHz": 0.281, "highest_NQR_line_MHz": 0.28}, "N3": {"Vzz_1e21_V_per_m2": 0.88, "asymmetry": 0.65, "Vzz_axis": "at 63° to its shortest bond (to Tc)", "isotope": "14N", "quadrupole_coupling_size_MHz": 0.434, "highest_NQR_line_MHz": 0.396}}}, "structure": {"cell": {"a": 6.074, "b": 5.805, "c": 7.159, "beta": 107.26}, "sites": [["Sr", "2e", 0.2125, 0.25, 0.4284], ["La", "2e", 0.2838, 0.25, 0.9512], ["Tc", "2e", 0.7391, 0.25, 0.8042], ["N", "2e", 0.9142, 0.25, 0.0538], ["N", "2e", 0.9348, 0.25, 0.6574], ["N", "4f", 0.4514, 0.5052, 0.2359]], "relaxed_in": "r²SCAN", "starting_structure": "a calculated one from the Alexandria database"}, "ground_state": {"method": "r²SCAN", "program": "dft", "energy_above_hull_meV_per_atom": 0, "magnetic_order": "none"}, "notes_on_the_results": {"notes": ["By Löwdin's projections, N1's p orbital along the axis of Vzz holds 1.32 electrons, and the two across it 1.35 each on average; N2's p orbital along the axis of Vzz holds 1.39 electrons, and the two across it 1.34 each on average; N3's p orbital along the axis of Vzz holds 1.34 electrons, and the two across it 1.35 each on average. These counts move charge from anions to cations, so they compare only between sites with like neighbours, and to about 0.03 electron. In our tests an imbalance of under 0.2 electron followed the gradient poorly.", "Where the asymmetry is near 1, Vzz's sign and axis say little."]}, "run_times": {"this_property": ["r²SCAN single point with electric field gradients (14 atoms, 160 k-points): 46 s on 4 vCPUs (Intel Xeon).", "r²SCAN single point (14 atoms, 160 k-points): 70 s on 4 vCPUs (Intel Xeon).", "Together these used 7.7 vCPU-minutes."]}}